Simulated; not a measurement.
{"material": "amorphous C₄₈Si₂₇H₁₅N₁₀ at 2.221 g/cm³", "nominal_atomic_percent": {"C": 48.0, "H": 15.0, "N": 10.0, "Si": 27.0}, "how_its_cells_were_made": "Learned potentials (NEPs) cooled 6 melts of about 112 atoms (starting temperature 3600 to 4000 K) at 7.9 to 35 K/ps, at the stated density. Of several coolings of each, the amorphous one of lowest energy was annealed by the learned potential PET-MAD. The amorphous ones were 6 from NEP89. VASP, in r²SCAN+rVV10 without spin, then relaxed each glass's atoms at 0 K. Springs hindered gas molecules from forming while it was hot. The density is an input. So fast a quench leaves far more dangling bonds than a real film has, and the composition may really crystallise or unmix.", "cell": "Number 2 of 6. One cell's values scatter about the glass's.", "atoms_in_the_cell": {"C": 53, "H": 17, "N": 11, "Si": 30}, "structure": {"method": "A learned potential's quench, last relaxed in r²SCAN+rVV10 by our DFT code.", "cubic_cell_side_angstrom": 10.726, "positions_angstrom": {"C": [[2.58, 5.48, 2.34], [1.08, 0.8, 5.08], [0.43, 6.15, 1.47], [1.61, 6.53, 2.06], [3.16, 4.8, 6.2], [5.0, 1.15, 4.51], [10.28, 3.4, 5.36], [9.48, 1.85, 9.39], [4.42, 1.44, 0.96], [4.37, 7.12, 2.09], [2.2, 4.28, 2.98], [9.59, 7.08, 7.74], [6.79, 3.15, 5.28], [5.4, 0.72, 5.74], [3.95, 5.81, 2.26], [3.13, 8.69, 5.39], [4.92, 4.81, 2.54], [3.54, 8.25, 2.27], [4.73, 7.79, 9.28], [4.24, 6.8, 10.05], [1.68, 2.56, 8.17], [0.55, 3.12, 4.39], [9.28, 5.6, 7.94], [9.6, 1.15, 6.2], [5.7, 9.75, 1.78], [2.04, 7.84, 2.74], [3.62, 0.9, 4.02], [3.2, 3.31, 3.35], [4.08, 8.64, 6.41], [9.84, 6.81, 1.4], [2.77, 2.15, 3.97], [9.91, 2.56, 6.45], [1.44, 2.0, 4.48], [9.9, 8.37, 1.35], [1.76, 8.56, 8.5], [8.22, 0.77, 6.77], [3.98, 1.86, 10.48], [0.93, 4.15, 3.54], [6.94, 1.13, 10.1], [3.94, 0.14, 8.57], [4.59, 3.6, 3.09], [10.53, 0.36, 5.55], [0.99, 5.52, 8.28], [7.56, 4.11, 5.81], [1.34, 0.26, 10.39], [3.08, 5.78, 5.26], [4.16, 9.5, 2.07], [10.12, 8.96, 10.63], [10.36, 4.81, 8.23], [0.62, 7.78, 5.67], [6.96, 3.54, 8.47], [5.88, 2.72, 7.97], [10.32, 1.3, 1.47]], "H": [[6.29, 9.45, 2.66], [5.44, 7.26, 1.96], [2.03, 8.5, 0.46], [0.3, 5.03, 3.48], [8.94, 8.76, 1.72], [3.19, 6.71, 10.3], [3.93, 5.75, 4.59], [6.04, 7.33, 4.9], [6.06, 9.08, 0.98], [0.42, 5.11, 1.15], [1.8, 2.01, 7.22], [5.95, 5.11, 2.39], [4.87, 5.99, 10.42], [5.08, 3.26, 7.46], [4.06, 4.18, 6.04], [1.19, 5.8, 9.34], [3.53, 4.54, 8.79]], "N": [[6.31, 6.28, 7.41], [8.08, 4.13, 0.39], [7.28, 6.58, 1.9], [8.57, 4.42, 3.1], [6.99, 2.07, 2.31], [7.72, 7.24, 9.83], [8.83, 8.89, 5.51], [9.0, 6.31, 4.61], [9.68, 2.25, 1.95], [8.72, 9.68, 8.44], [6.62, 8.73, 7.29]], "Si": [[10.24, 0.42, 10.48], [5.28, 1.38, 9.23], [5.98, 2.51, 3.66], [8.58, 6.18, 2.86], [0.53, 9.07, 2.59], [8.13, 6.2, 0.5], [3.5, 8.94, 8.47], [8.03, 9.61, 6.83], [4.16, 10.59, 6.77], [2.38, 4.35, 7.86], [2.53, 1.29, 9.41], [9.1, 8.21, 9.23], [6.22, 0.88, 1.16], [10.49, 2.91, 8.2], [2.61, 10.5, 5.16], [8.98, 4.6, 4.75], [10.43, 9.36, 4.93], [7.94, 2.85, 9.92], [7.48, 5.01, 7.52], [6.7, 1.74, 6.46], [0.8, 7.33, 7.57], [8.28, 3.24, 1.9], [5.7, 7.58, 6.32], [6.46, 7.54, 8.66], [9.51, 7.35, 5.87], [8.28, 0.59, 8.76], [2.12, 7.33, 4.69], [1.25, 0.39, 1.61], [3.42, 0.43, 2.21], [1.22, 9.12, 10.12]]}}, "density": {"method": "It's an input.", "g_per_cm3": 2.22}, "pressure": {"method": "The static pressure at that density, in r²SCAN+rVV10 by our DFT code.", "known_error": "It was within 1.5 GPa of VASP's in 19 films. It depends on the quench, and isn't a prediction of a deposited film's stress.", "gpa": -2.1}, "thermal_conductivity": {"method": "Calculated by the harmonic theory of Allen and Feldman, in r²SCAN+rVV10 without spin, by our plane-wave PAW DFT code. That relaxed the cell's atoms again at its volume, to 0.003 eV/Å, and found its force constants by perturbation theory, at 500 eV and the k-point (¼, ¼, ¼). They were interpolated to 4×4×4 wavevectors. The long-ranged forces of the Born charges are left out in this cell, where the filled and empty levels at that k-point, which may be a defect's, lie within 0.5 eV, and the levels there are smeared by 0.05 eV. A mode's diffusivity sums its couplings to the others by the heat flux, and we gave that sum's delta function a Gaussian's standard deviation of 1.9 meV, which is four spacings of the lower half of the modes. The modes have Bose–Einstein statistics, and the structure is frozen at every temperature. Anharmonicity, the long free paths of sound waves, any electrons' heat and a film's interfaces are left out.", "known_error": "It failed its check, and can read far too low. For 17 films of silicon nitride, silicon and carbon at room temperature, it gave a median 0.7 of the measured value, and 0.4 to 1.0 for eight in ten. It told them apart no better than one constant does. Hydrogenated silicon came out at a third of the measured value, and a bulk diamond-like carbon at under a tenth. Three carbon films read 0.8 to 1.5 at room temperature, and 0.4 to 0.9 at 100 K.", "cautions": ["Some of these results are doubtful; see the notes after them."], "at_300_k_w_per_m_k": 0.946, "along_x_y_and_z_at_300_k_w_per_m_k": [0.936, 1.09, 0.813], "by_temperature_w_per_m_k": {"100 K": 0.397, "150 K": 0.61, "200 K": 0.763, "250 K": 0.87, "300 K": 0.946, "400 K": 1.04, "500 K": 1.09, "600 K": 1.13}, "notes_on_the_results": {"cautions": ["In this cell, halving or doubling the Gaussian changes the value at 100 K by 15%."]}}, "run_times": ["r²SCAN+rVV10 relaxation, perturbation theory and Allen–Feldman sums in our DFT code (111 atoms): 547 s on 16 vCPUs (AMD EPYC)."]}